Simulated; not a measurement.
{"formula": "Cs2In3Cl5", "space_group": "C2/m", "property": "relaxed structure and formation energy", "method": {"name": "r²SCAN+rVV10", "program": "dft"}, "notes": ["A learned potential took the relaxation's first steps, and DFT finished it. No distortion of lower symmetry was looked for, except any that an order of spins or orbitals brings, so the crystal may be unstable against one.", "The hull is built from a list of measured and predicted phases of these elements, in the same method. Most of those were relaxed by a learned potential and then loosely by DFT, which in a few left the potential's cell as it was.", "A label such as In1 counts that element's sites, in the structure's order.", "The formation energy is relative to bcc Cs, fcc In and Cl₂ molecules.", "The gap of a halide in r²SCAN+rVV10 is typically 25 to 35% too narrow, by our tests."], "caution": "Some of these results are doubtful; see the notes after them.", "values": {"formation_energy_eV_per_atom": -1.479, "energy_above_hull_meV_per_atom": 119, "cohesive_energy_eV_per_atom": 3.08, "band_gap_eV": 1.56, "gap_is_direct": false, "least_direct_gap_eV": 1.84, "density_g_per_cm3": 3.91, "volume_Å3_per_atom": 33.41, "magnetic_order": "none", "dimensions_of_bonding": 3, "is_polar": false, "nearest_neighbours_Å": {"In–Cl": 2.83, "Cs–Cl": 3.4}, "neighbours": {"Cs": "7 Cl at 3.40 to 3.51 Å", "In1": "4 Cl at 3.06 Å [InCl₄ square]", "In2": "5 Cl at 2.83 to 3.55 Å [1 more Cl at 3.87 Å]", "Cl1": "2 In at 3.22 Å and 4 Cs at 3.41 Å", "Cl2": "3 In (1 at 2.83 and 2 at 2.96 Å) and 2 Cs at 3.51 Å", "Cl3": "3 In (2 at 3.06 and 1 at 3.55 Å) and 3 Cs (1 at 3.40 and 2 at 3.44 Å)"}, "shortest_distances_of_other_pairs_Å": {"In–In": 3.75}, "lowest_mixture_of_other_formulas": [{"formula": "Cs3In2Cl9", "space_group": "R-3c", "share_of_atoms": 0.467, "formation_energy_eV_per_atom": -1.942, "structure_is_from": "the Materials Project"}, {"formula": "Cs3InCl6", "space_group": "Pbcm", "share_of_atoms": 0.333, "formation_energy_eV_per_atom": -2.076, "structure_is_by_analogy": true}, {"formula": "In", "share_of_atoms": 0.2}], "energy_above_that_mixture_meV_per_atom": 119}, "structure": {"cell": {"a": 16.899, "b": 4.392, "c": 10.373, "beta": 119.79}, "sites": [["Cs", "4i", 0.1455, 0, 0.7621], ["In", "2a", 0, 0, 0], ["In", "4i", 0.3806, 0, 0.6633], ["Cl", "2d", 0, 0.5, 0.5], ["Cl", "4i", 0.2432, 0, 0.3599], ["Cl", "4i", 0.3742, 0, -0.0002]], "relaxed_in": "r²SCAN+rVV10", "before_relaxation": {"source": "a calculated one from the Alexandria database", "space_group": "C2/m", "cell": {"a": 16.727, "b": 4.684, "c": 12.052, "beta": 125.88}, "sites": [["Cs", "4i", 0.1709, 0, 0.7656], ["In", "2a", 0, 0, 0], ["In", "4i", 0.388, 0, 0.6293], ["Cl", "2d", 0, 0.5, 0.5], ["Cl", "4i", 0.1994, 0, 0.3001], ["Cl", "4i", 0.4091, 0, 0.0901]]}}, "notes_on_the_results": {"notes": ["The crystal's relaxation moved far from the starting structure.", "Through its 4 Cl, In1 shares edges with 2 In, and corners with 4 In (In–Cl–In 69°). Through its 5 Cl, In2 shares edges with 2 In, and corners with 5 In (In–Cl–In 69 to 180°). That count leaves out Cs.", "Another structure of this formula, one from Alexandria in space group C2/m too but with its atoms arranged differently, lies 17 meV per atom above the crystal.", "No moments survive from a start with parallel spins.", "The band gap is indirect, from a point near k = (0, 0.15, 0.5) to the zone-boundary point k = (0.5, 0.5, 0). The least direct gap lies at the zone-boundary point k = (0.5, 0.5, 0). Here k is in the reciprocal axes of the conventional cell."], "on_the_method": {"known_error": "On compounds with a large volume per atom in our tests, it missed measured formation enthalpies by 0.06 eV per atom and volumes by 1.7% on average. Its competing phases and elements may have used any of our builds. Put on one zero, their energies agreed within 0.13 meV per atom in nine of ten, but about one magnetic run in fifty ended in another state."}}, "run_times": {"relaxation_and_ground_state": ["The learned potential PET-MAD, first guess at the structure, which DFT may not use (10 atoms): 13 s on 4 vCPUs (AMD EPYC).", "r²SCAN+rVV10 single point (10 atoms, 30 k-points, spin-polarised): 20 s on 4 vCPUs (Intel Xeon).", "r²SCAN+rVV10 single point (10 atoms, 120 k-points): 6 s on 16 vCPUs (Intel Xeon).", "r²SCAN+rVV10 relaxation, 2 runs (10 atoms): 5 s (36 k-points, 2 steps) and 24 s (30 k-points, 16 steps) on 16 vCPUs (Intel Xeon).", "r²SCAN+rVV10 single point with band energies, 2 runs (10 atoms, 36 k-points): 6 s (bands at 37 k-points) and 7 s (bands at 66 k-points) on 16 vCPUs (Intel Xeon).", "r²SCAN+rVV10 single point with band energies (10 atoms, 36 k-points, bands at 15 k-points): 15 s on 4 vCPUs (Intel Xeon).", "Together these used 16 vCPU-minutes."]}}